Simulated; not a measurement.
{"formula": "InGeTaO6", "space_group": "P-31c", "property": "Seebeck coefficient against doping and temperature", "of": {"carriers": "holes"}, "method": {"name": "Boltzmann equation at a constant relaxation time, on HSE06's bands with spin–orbit coupling, as our own script fitted them to its levels and r²SCAN's", "program": "The DFT code and BoltzTraP2 26.3.1", "known_error": "In our only tests with gaps over 1 eV in r²SCAN, on three oxides and TiCoSb, whose gaps reach 2.2 eV, it fell short of all 14 measured coefficients, typically by a third. Our checks add no k-points between the lines that a note describes, so a value can occasionally be off by several times what they show, above all where many bands cross near an edge, as in a supercell."}, "notes": ["Each mass is that of one parabolic band with as many holes and the same conductivity or Seebeck coefficient.", "The values without an axis are for grains of all orientations side by side.", "While one sign of carrier conducts, the coefficient depends on how the relaxation time changes with energy, and not on its length. The second set of values has scattering in proportion to the density of states, which in doped crystals missed measurements by more, nearly always falling short, and sometimes had the wrong sign.", "Doping only moves the Fermi level in the static crystal's bands, which is crude at 10²¹ per cm³. Phonon drag and polarons are left out, and whether the crystal can be so doped or so heated isn't calculated.", "The remaining notes are on the crystal's structure and ground state.", "In a wide-gap oxide of Ti, V, Nb, Ta, Mo or W, the gap in r²SCAN is typically 0 to 15% below the measured edge of absorption, by our tests."], "caution": "Some of these results are doubtful; see the notes after them.", "values": {"net_doping_per_cm3": [1e+18, 1e+19, 1e+20, 1e+21], "seebeck_coefficient_microvolt_per_K": {"300 K": [751, 553, 355, 168], "600 K": [833, 634, 436, 241], "900 K": [870, 672, 473, 276]}, "seebeck_coefficient_with_scattering_by_density_of_states_microvolt_per_K": {"300 K": [700, 502, 303, 106], "600 K": [788, 590, 392, 200], "900 K": [842, 644, 446, 251]}, "seebeck_coefficient_by_axis_microvolt_per_K": {"a": {"300 K": [780, 582, 384, 195], "600 K": [851, 652, 454, 257], "900 K": [881, 682, 484, 286]}, "c": {"300 K": [738, 540, 342, 153], "600 K": [822, 624, 426, 231], "900 K": [863, 665, 466, 269]}}, "conductivity_over_relaxation_time_1e18_per_ohm_m_s": {"300 K": [0.011, 0.11, 1.1, 9.4], "600 K": [0.0068, 0.068, 0.68, 6.3], "900 K": [0.0052, 0.052, 0.52, 5.0]}, "conductivity_over_relaxation_time_by_axis_1e18_per_ohm_m_s": {"a": {"300 K": [0.0049, 0.049, 0.49, 4.8], "600 K": [0.0038, 0.038, 0.38, 3.6], "900 K": [0.0031, 0.031, 0.31, 3.0]}, "c": {"300 K": [0.023, 0.23, 2.2, 19], "600 K": [0.013, 0.13, 1.3, 12], "900 K": [0.0094, 0.094, 0.94, 8.9]}}, "fermi_level_below_the_valence_band_top_eV": {"300 K": [-0.17, -0.11, -0.05, 0.02], "600 K": [-0.4, -0.29, -0.17, -0.04], "900 K": [-0.65, -0.47, -0.29, -0.11]}, "conductivity_mass_in_electron_masses": {"300 K": [2.6, 2.6, 2.6, 3.0], "600 K": [4.1, 4.1, 4.2, 4.5], "900 K": [5.4, 5.4, 5.5, 5.7]}, "seebeck_mass_in_electron_masses": {"300 K": [7.4, 7.4, 7.3, 7.2], "600 K": [6.9, 6.9, 6.9, 6.8], "900 K": [6.2, 6.2, 6.1, 6.0]}, "highest_power_factor_over_relaxation_time_1e10_W_per_m_K2_s": {"300 K": 26, "600 K": 37, "900 K": 38}, "doping_at_that_power_factor_per_cm3": {"300 K": 9e+20, "600 K": 1e+21, "900 K": 1e+21}, "seebeck_coefficient_at_that_power_factor_microvolt_per_K": {"300 K": 173, "600 K": 241, "900 K": 276}, "gap_of_these_bands_eV": 4.76}, "structure": {"cell": {"a": 5.074, "c": 9.168}, "sites": [["In", "2b", 0, 0, 0], ["Ge", "2c", "1/3", "2/3", 0.25], ["Ta", "2d", "2/3", "1/3", 0.25], ["O", "12i", 0.0131, 0.3636, 0.1361]], "relaxed_in": "r²SCAN", "starting_structure": "a calculated one from the Alexandria database"}, "ground_state": {"method": "r²SCAN", "program": "dft", "energy_above_hull_meV_per_atom": 75, "magnetic_order": "none"}, "notes_on_the_results": {"notes": ["The bands are r²SCAN's, corrected by a fit to HSE06's own levels at 38 k-points. Near the edges the fit misses a point that is left out of it by about 4 meV, on average.", "The bands have a gap of 4.76 eV, against a gap of 3.69 eV in r²SCAN with spin–orbit coupling.", "Within 0.3 eV of their top, the valence bands have maxima at a point near k = (0.15, 0.12, 0.04) (one valley), at a point near k = (0.4, −0.2, 0.35) (6 valleys, 0.03 eV lower), at a point near k = (0.26, −0.13, 0.15) (5 valleys, 0.09 eV lower), at L (3 valleys, 0.11 eV lower) and further off at other points. Here k is in the reciprocal axes of the conventional cell. Valleys with a barrier of under 15 meV between them count as one. Where two bands cross, the interpolation can make the crossing look like a valley.", "The sums count the calculated bands' states within 1.2 eV of the band edges, with BoltzTraP2's limit on the Fermi function's argument (fd._FD_XMAX) set to 60. For the second set, our script finds the mean squared velocity at each energy in bins of 0.005 meV, on up to eight randomly shifted k-meshes.", "BoltzTraP2 interpolated the bands from 460 k-points that symmetry leaves distinct, and misses further points near the edges by about 1 meV. The crystal's lattice planes lie up to 9.2 Å apart, so each k-point near a band edge was put on a line of 16 across the zone, at right angles to those planes. As a check, the sums were repeated with lines of half as many, and with a Fourier series that is smoother from one line to the next, each time with other random shifts. That changes the given tables of Seebeck coefficients and conductivities by 5% or less, with a coefficient's size taken as at least 86 μV/K and at most 500.", "The highest power factor is sought among the dopings of 10¹⁷ to 10²¹ per cm³ that give the coefficient the carriers' own sign, and leave the Fermi level within 0.5 eV of the gap. At 600 and 900 K it is still rising at one of those limits."]}, "run_times": {"this_property": ["r²SCAN+SOC single point with band energies, 6 runs (18 atoms, 48 k-points): from 4 s (bands at 8 k-points) to 48 s (bands at 91 k-points) on 16 vCPUs, summing to 1.8 min.", "Gaussian-process model of a hybrid's correction to the bands, 3 runs: 1 s each on 4 vCPUs (AMD EPYC), summing to 3 s.", "HSE06+SOC single point with band energies, 3 runs (18 atoms, 32 k-points, light settings): from 3.3 min (bands at 9 k-points) to 6.3 min (bands at 12 k-points) on 16 vCPUs (Intel Xeon), summing to 15 min.", "r²SCAN+SOC single point with band energies, 4 runs (18 atoms, 48 k-points, bands at 86 k-points): 29 to 56 s each on 16 vCPUs (Intel Xeon), summing to 2.5 min.", "BoltzTraP2, band interpolation and Boltzmann transport, 3 runs (18 atoms, 17 bands): from 41 s (460 irreducible k-points) to 48 s (340 irreducible k-points) on 4 vCPUs (AMD EPYC), summing to 2.2 min.", "BoltzTraP2, band interpolation and search for valleys (18 atoms, 17 bands, 122 irreducible k-points): 4 s on 4 vCPUs (AMD EPYC).", "Together these used 5.3 vCPU-hours."]}}